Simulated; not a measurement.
{"formula": "MnCu6Zn5", "space_group": "Immm", "property": "magnetic ground state among collinear orders", "method": {"name": "r²SCAN", "program": "dft", "known_error": "On metals of V to Ni other than oxides and halides in our tests, it told rightly whether a magnet has a net moment or is an antiferromagnet in 82 of 96, made strong magnets' net moments 14% too large on average, and gave moments to 13 of 22 that have no magnetic order. Its competing phases and elements may have used any of our builds. Put on one zero, their energies agreed within 0.13 meV per atom in nine of ten, but about one magnetic run in fifty ended in another state."}, "notes": ["The moments are spins alone, and a site's is that within a sphere whose radius is about 0.4 of its atom's shortest bond.", "A label such as Cu1 counts that element's sites, in the structure's order.", "Moments that are too large can reverse the polarisation's sign, as they do in iron.", "In our tests r²SCAN made most magnetic metals' net moments too large, a few by over half. A weak moment can be several times too large, and even a large one may not be real."], "caution": "Some of these results are doubtful; see the notes after them.", "values": {"magnetic_order": "ferromagnetic", "kind_of_order_is_decided_in_this_method": false, "net_moment_μB_per_formula_unit": 4.28, "magnetisation_T": 0.33, "site_moments_μB": {"Mn": 3.93, "Cu1": 0.06}, "spin_polarisation_at_fermi_level_percent": -5, "list_of_orders": [{"order": "spins opposed in none of the Mn–Mn pairs at 4.16 Å, none at 5.80 Å and all at 7.20 Å", "energy_meV_per_magnetic_atom": -4.5}, {"order": "parallel spins", "energy_meV_per_magnetic_atom": 0}, {"order": "spins opposed in none of the Mn–Mn pairs at 4.16 Å, all at 5.80 Å and half at 7.20 Å", "energy_meV_per_magnetic_atom": 0.9}, {"order": "spins opposed in all of the Mn–Mn pairs at 4.16 Å, all at 5.80 Å and half at 7.20 Å", "energy_meV_per_magnetic_atom": 22}]}, "structure": {"cell": {"a": 4.135, "b": 5.908, "c": 12.373}, "sites": [["Mn", "2a", 0, 0, 0], ["Cu", "4h", 0, 0.2417, 0.5], ["Cu", "8l", 0, 0.2546, 0.1699], ["Zn", "2d", 0.5, 0, 0.5], ["Zn", "4i", 0, 0, 0.3327], ["Zn", "4j", 0.5, 0, 0.1614]], "relaxed_in": "r²SCAN", "starting_structure": "a calculated one from the Alexandria database"}, "ground_state": {"method": "r²SCAN", "program": "dft", "energy_above_hull_meV_per_atom": 18}, "notes_on_the_results": {"notes": ["By their coarse meshes of k-points, the list's energies can be several meV off.", "The polarisation is averaged over about 0.1 eV, and is negative since it favours the minority spin.", "The crystal's relaxation moved far from the starting structure.", "The magnetic order is undecided, since the lowest states are too close to rank with confidence. One of them has opposed spins and no net moment, and the values are for another.", "This is the lowest state found from 15 collinear starts. The list's distances and energies, per Mn, are from rougher runs with fewer k-points, on one structure close to the final one. With the two compared states relaxed and with the full k-points, the best other state lies 1.8 meV per Mn higher. The list leaves out further states, from +38 up."]}}